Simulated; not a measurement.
{"formula": "KCaHgCl5", "space_group": "C2/c", "property": "electric field gradients and quadrupole couplings", "method": {"name": "r²SCAN+rVV10", "program": "dft", "known_error": "These runs use's own PAW data, which differ from the ground state's."}, "notes": ["The gradients are for atoms at rest. Vzz is the tensor's principal value of largest size. A coupling is the size of eQVzz/h, for the isotope's tabulated quadrupole moment Q (Stone, IAEA, INDC(NDS)-0833, 2021). A site's number counts its element's sites in the structure's order.", "Spin–orbit coupling is left out, which can move the gradients at and beside Hg. In our tests it moved some heavy elements' by next to nothing, and Bi's in Bi₂Se₃ by over half.", "We haven't compared a gradient at Hg with measurement, so the known error doesn't cover it.", "The remaining notes are on the crystal's structure and ground state.", "The gap of a halide in r²SCAN+rVV10 is typically 25 to 35% too narrow, by our tests."], "caution": "Some of these results are doubtful; see the notes after them.", "structure": {"cell": {"a": 8.78, "b": 11.944, "c": 9.754, "beta": 111.78}, "sites": [["K", "4e", 0, 0.3451, 0.25], ["Ca", "4a", 0, 0, 0], ["Hg", "4e", 0, 0.6815, 0.25], ["Cl", "4e", 0, 0.086, 0.25], ["Cl", "8f", 0.1269, 0.2073, 0.6045], ["Cl", "8f", 0.1802, 0.4425, 0.9568]], "relaxed_in": "r²SCAN+rVV10", "starting_structure": "a calculated one from the Alexandria database"}, "values": {"sites": {"K": {"Vzz_1e21_V_per_m2": 1.84, "asymmetry": 0.22, "isotope": "39K", "quadrupole_coupling_size_MHz": 2.68, "highest_NQR_line_MHz": 1.35}, "Ca": {"Vzz_1e21_V_per_m2": -2.39, "asymmetry": 0.14, "isotope": "43Ca", "quadrupole_coupling_size_MHz": 2.36, "highest_NQR_line_MHz": 0.504}, "Hg": {"Vzz_1e21_V_per_m2": -10.5, "asymmetry": 0.86, "Vzz_axis": "along c", "isotope": "201Hg", "quadrupole_coupling_size_MHz": 98.1, "highest_NQR_line_MHz": 54.8}, "Cl1": {"Vzz_1e21_V_per_m2": 2.86, "asymmetry": 0.92, "isotope": "35Cl", "quadrupole_coupling_size_MHz": 5.65, "highest_NQR_line_MHz": 3.2}, "Cl2": {"Vzz_1e21_V_per_m2": 13.0, "asymmetry": 0.14, "isotope": "35Cl", "quadrupole_coupling_size_MHz": 25.7, "highest_NQR_line_MHz": 12.9}, "Cl3": {"Vzz_1e21_V_per_m2": 12.2, "asymmetry": 0.11, "isotope": "35Cl", "quadrupole_coupling_size_MHz": 24.1, "highest_NQR_line_MHz": 12.1}}}, "ground_state": {"method": "r²SCAN+rVV10", "program": "dft", "energy_above_hull_meV_per_atom": 52, "magnetic_order": "none"}, "notes_on_the_results": {"notes": ["Where the asymmetry is near 1, Vzz's sign and axis say little."]}, "run_times": {"this_property": ["r²SCAN+rVV10 single point with electric field gradients (16 atoms, 100 k-points): 55 s on 4 vCPUs (Intel Xeon)."]}}